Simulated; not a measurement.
{"formula": "C6H4N2S2", "space_group": "P2_1/c", "property": "electric field gradients and quadrupole couplings", "method": {"name": "r²SCAN+rVV10", "program": "dft", "known_error": "In our tests on 74 crystals, 83 quadrupole couplings of various elements lay typically 10% from the measured ones, and within 25% four times in five, though small ones can be far off."}, "notes": ["The gradients are for atoms at rest. Vzz is the tensor's principal value of largest size. A coupling is the size of eQVzz/h, for the isotope's tabulated quadrupole moment Q (Stone, IAEA, INDC(NDS)-0833, 2021). A site's number counts its element's sites in the structure's order.", "Our tests had no ²H, and no ¹⁴N in a molecule. Where water or a CH₃, NH₃ or NH₄ group turns, a measured coupling is an average, and can be far smaller.", "The remaining notes are on the crystal's structure and ground state.", "In a crystal of molecules, the gap in r²SCAN+rVV10 was typically 35 to 45% narrower than by G₀W₀ in our tests."], "structure": {"cell": {"a": 8.627, "b": 3.748, "c": 12.848, "beta": 126.96}, "sites": [["C", "4e", 0.0769, 0.0669, 0.4988], ["C", "4e", 0.0824, 0.105, 0.3945], ["C", "4e", 0.3751, 0.1936, 0.0463], ["H", "4e", 0.037, 0.5364, 0.2049], ["H", "4e", 0.481, 0.5856, 0.4079], ["N", "4e", 0.2504, 0.2388, 0.4221], ["S", "4e", 0.2942, 0.2137, 0.6375]], "relaxed_in": "r²SCAN+rVV10", "starting_structure": "a measured one from the Crystallography Open Database"}, "values": {"sites": {"C1": {"Vzz_1e21_V_per_m2": -1.88, "asymmetry": 0.54}, "C2": {"Vzz_1e21_V_per_m2": -1.83, "asymmetry": 0.55}, "C3": {"Vzz_1e21_V_per_m2": -2.63, "asymmetry": 0.02}, "H1": {"Vzz_1e21_V_per_m2": 2.76, "asymmetry": 0.1, "isotope": "2H", "quadrupole_coupling_size_MHz": 0.191, "highest_NQR_line_MHz": 0.148}, "H2": {"Vzz_1e21_V_per_m2": 2.76, "asymmetry": 0.11, "isotope": "2H", "quadrupole_coupling_size_MHz": 0.19, "highest_NQR_line_MHz": 0.148}, "N": {"Vzz_1e21_V_per_m2": -8.44, "asymmetry": 0.16, "Vzz_axis": "at 55° to its shortest bond (to C)", "isotope": "14N", "quadrupole_coupling_size_MHz": 4.17, "highest_NQR_line_MHz": 3.29}, "S": {"Vzz_1e21_V_per_m2": 15.5, "asymmetry": 0.47, "isotope": "33S", "quadrupole_coupling_size_MHz": 26.0, "highest_NQR_line_MHz": 13.5}}}, "ground_state": {"method": "r²SCAN+rVV10", "program": "dft", "energy_above_hull_meV_per_atom": 270, "magnetic_order": "none"}, "notes_on_the_results": {"notes": ["By Löwdin's projections, N's p orbital along the axis of Vzz holds 1.58 electrons, and the two across it 1.15 each on average. These counts move charge from anions to cations, so they compare only between sites with like neighbours, and to about 0.03 electron. In our tests such counts followed large changes of a gradient, but not always those of about 10%.", "The remaining notes are on the crystal's structure and ground state.", "Its volume ends 6% smaller than in the measured structure from which it began. The calculation leaves out thermal and zero-point expansion."]}, "run_times": {"this_property": ["r²SCAN+rVV10 single point with electric field gradients (28 atoms, 120 k-points): 8 s on 16 vCPUs (Intel Xeon).", "r²SCAN+rVV10 single point (28 atoms, 120 k-points): 15 s on 16 vCPUs (Intel Xeon).", "Together these used 6.1 vCPU-minutes."]}}